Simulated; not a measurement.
{"property": "adsorption energy", "adsorbate": "NF3", "adsorbate_name": "nitrogen trifluoride", "adsorbate_formula": "F3N", "surface": "bare MgO(100)", "series": ["Adsorption of fluorinating gases on bare MgO(100), changing the gas", "Adsorption of the compounds MF3 on bare MgO(100), changing the central atom M", "Adsorption of NF3 on bare oxides, changing the oxide"], "definition": "The energy of the slab with one adsorbate, less those of the relaxed clean slab and the free adsorbate, so that a negative one means binding. It has no zero-point, thermal or spin–orbit term.", "method": "Plane-wave PAW DFT, with a dipole correction and Gaussian smearing of 0.01 eV, extrapolated to none. r²SCAN+rVV10 relaxed the slabs at a cutoff of 570 eV with the Γ point. rev-vdW-DF2, RPBE-D3, HSE06-D3 and ωB97M-V are self-consistent single points on those structures, at 510 eV (570 for ωB97M-V). D3 is the dftd3 library's, with zero damping for RPBE and Becke–Johnson damping for HSE06. The free adsorbate is in a box, at Γ. The DFT code's cutoffs are the middle of a smooth edge, and its single points have its search for lower electronic states. The slab's runs have no spin, and that with the adsorbate was tested for a magnetic state.", "slab": "The slab was cut from the bulk crystal, with 3 planes, of which the lowest is held. Its back is bare and relaxed. Its cell has 48 Mg and 48 O, and one adsorbate on one side, which is 0.71 per nm².", "search": "The learned potential PET-MAD with D3 and another learned potential proposed poses from 208 starts and 48 further moves. DFT took a few steps in 13 trials, and went on to relax 5. The search was for the whole molecule, and didn't look for its reactions, whose products may lie much lower. Starts were put in contact, so a barrier may lie between the gas and a structure here.", "known_errors": "Against 25 measured energies of small molecules on bare MgO, TiO₂ and ZnO, r²SCAN+rVV10 passed our check. It missed them by 0.12 eV on average (20% of their mean), always binding too strongly, and changes between like cases by 0.08 eV (23%). The other methods' errors in the energies were 9% in rev-vdW-DF2, 17% in RPBE-D3, 24% in HSE06-D3 and 19% in ωB97M-V. None of those adsorbates had F, so this case counts as unchecked. In 76 adsorptions of molecules on silicon and, less often, its oxide and nitride, mostly weak ones, the mean differences from our values corrected to CCSD(T) were 8% (0.05 eV) for r²SCAN+rVV10, 10% for rev-vdW-DF2, 12% for ωB97M-V, 15% for RPBE-D3 and 17% for HSE06-D3. In 70 random cases, two searches that were at least as thorough as this one differed by over 0.05 eV in five (by up to 1.2 eV, or about 50%), and in a sixth only one of them found a minimum with the molecule whole. So a lower structure is missed in a few per cent or more. In 25 cases, 1.3 to 2 times the area moved the energy by 0.02 eV on average (1%), and 0.19 at most. In 27 cases on nine crystalline faces, a slab half as thick again moved it by 0.01 eV on average (1%) and 0.08 at most, but on rutile TiO₂(110) the thickness moved it by up to 0.3 eV (12%).", "adsorption_energy_eV": {"r²SCAN+rVV10": -0.33, "rev-vdW-DF2": -0.22, "RPBE-D3": -0.19, "HSE06-D3": -0.29, "ωB97M-V": -0.31}, "agreement": "The 5 functionals agree on the sign. They span 0.14 eV, or 42% of r²SCAN+rVV10's value.", "lower_product_from_another_start": {"about": "So in r²SCAN+rVV10 the whole adsorbate is at best metastable. The barrier to this wasn't calculated and may be high, and other products may lie lower.", "binding": "It is split into FN (bonded to the surface's Mg and O) and 2 × F (bonded to the surface's Mg). Within the adsorbate 2 F–N bonds opened. Within the slab 1 Mg–O bond opened.", "energy_from_the_same_zero_eV": {"r²SCAN+rVV10": -1.66, "rev-vdW-DF2": -1.57, "RPBE-D3": -1.49, "HSE06-D3": -1.15, "ωB97M-V": -1.06}}, "in_r²SCAN+rVV10": {"geometry": {"about": "A bond here is a distance within 0.4 Å of the sum of two covalent radii, or 0.3 Å with H.", "binding": "Its N is bonded to 1 Mg of the surface.", "bonds_to_the_surface": {"adsorbate N (which had bonds to 3 F) to surface Mg (which had bonds to 5 O)": {"ang": [2.49], "bond_index_ICOBI": [0.06]}}, "height_of_its_lowest_N_over_the_outermost_Mg_and_O_ang": 2.45, "its_most_changed_bonds_free_and_adsorbed_ang": {"F–N": [[1.381, 1.376], [1.381, 1.377], [1.381, 1.377]]}, "angles_free_and_adsorbed_deg": {"at its bonded N": [[101.6, 101.6, 101.6], [102.0, 102.0, 102.1]]}, "largest_move_in_the_slab_but_for_H_ang": {"Mg": 0.01}, "shortest_distance_to_its_periodic_images_ang": 9.82}, "parts_of_the_energy_eV": {"straining_the_slab": 0.0, "straining_the_adsorbate": 0.0, "joining_the_two_in_those_shapes": -0.33}, "rVV10's_term_within_the_whole_eV": -0.15, "bader_charges_e": {"net_on_the_adsorbate's_atoms": -0.05, "at_its_closest_bonds_before_and_after": {"adsorbate N (which had bonds to 3 F)": [0.88, 0.83], "surface Mg (which had bonds to 5 O)": [1.74, 1.75]}}, "dipole_of_the_free_adsorbate_debye": 0.22, "shift_of_the_vacuum_level_on_adsorption_eV": -0.03, "vibrations": {"about": "Harmonic and unscaled. The slab is fixed but for atoms bonded to the adsorbate (unless 6.5 or more times as heavy as their partner), so some modes are partly the slab's. The zero-point change is with all of it fixed. The adsorbed list has only modes with over 12% of their kinetic energy on the adsorbate. Modes against the surface are rough, and those under 100 cm⁻¹ aren't listed.", "free_per_cm": [1048, 856, 853, 647, 484, 484], "adsorbed_per_cm": [1045, 858, 856, 654, 492, 489, 127, 120], "change_of_zero_point_energy_on_adsorption_eV": 0.03}, "other_relaxed_structures": [{"binding": "Its F is near enough to the surface's Mg for a long or partial bond.", "closest_bonds": ["adsorbate F (which had bonds to 1 N) to surface Mg (which had bonds to 5 O), 2.64 Å"], "energy_from_the_same_zero_eV": -0.25}], "structure": {"about": "In Å, from the slab's nearest atom, with z along the outward normal.", "cell_ang": [[11.866, 0.0, 0.0], [0.0, 11.866, 0.0], [0.0, 0.0, 21.0]], "adsorbate": ["N 0.22 0.27 2.46", "F 1.47 -0.01 2.97", "F 0.01 1.55 2.92", "F -0.59 -0.47 3.29"], "nearest_atoms_of_the_slab": ["Mg 0.00 0.00 0.00", "O 1.49 1.49 0.03", "O -1.48 1.48 0.03", "O 1.49 -1.49 0.03", "Mg 0.00 2.97 -0.01", "Mg 2.97 0.00 -0.01", "O -1.48 -1.48 0.03", "Mg -2.97 0.00 -0.01", "Mg 0.00 -2.97 -0.01", "O 1.48 4.45 0.03"]}}, "orbital_levels_from_the_vacuum_eV": {"about": "A thin slab's edges differ from a thick crystal's, and may be those of either face. An empty level within 1.2 eV of the vacuum is left out.", "r²SCAN+rVV10": {"clean_slab_over_the_whole_zone": {"highest_filled": -5.45, "lowest_empty": -1.36}, "free_adsorbate": {"highest_filled": -9.03}, "with_the_adsorbate_on_the_mesh": {"highest_filled": -5.42, "lowest_empty": -1.34, "shares_of_those_on_the_adsorbate": [0.0, 0.26]}}, "HSE06": {"clean_slab_over_the_whole_zone": {"highest_filled": -6.1, "lowest_empty": -1.22}, "free_adsorbate": {"highest_filled": -10.1}, "with_the_adsorbate_on_the_mesh": {"highest_filled": -6.08, "shares_of_those_on_the_adsorbate": [0.0]}}}, "runs_below": "They are those on the slab with its adsorbate, and any that ran out of memory. The references' had like inputs, and are left out with their warnings. The first steps were stopped after six on purpose, which the DFT code can call a failure.", "run_times": ["relaxations with a learned potential, and not DFT (100 atoms): 20 s on one shared H100.", "search for poses with the learned potential PET-MAD-S 1.6.0 and D3 (100 atoms): 779 s on 16 vCPUs (AMD EPYC).", "r²SCAN+rVV10 first steps from several poses in the DFT code, 4 runs (100 atoms): 118 to 443 s each on 8 vCPUs (AMD EPYC, Intel Xeon).", "r²SCAN+rVV10 relaxation, 2 runs (100 atoms): 37 to 80 s each on 8 vCPUs (Intel Xeon).", "r²SCAN+rVV10 forces at displaced structures, for vibrations, in the DFT code (100 atoms): 814 s on 8 vCPUs (Intel Xeon).", "r²SCAN+rVV10 single point, 4 runs (100 atoms): 110 to 196 s each on 8 vCPUs (Intel Xeon).", "rev-vdW-DF2 and RPBE single points, 2 runs (100 atoms): 27 to 34 s each on 8 vCPUs (AMD EPYC, Intel Xeon).", "HSE06 single point, 2 runs (100 atoms): 344 to 475 s each on 8 vCPUs (AMD EPYC, Intel Xeon).", "ωB97M-V single point, 2 runs (100 atoms): 653 to 791 s each on 8 vCPUs (AMD EPYC)."]}